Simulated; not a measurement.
{"formula": "Rh2IrCu", "space_group": "P4/mmm", "property": "relaxed structure and formation energy", "method": {"name": "r²SCAN", "program": "dft", "known_error": "On alloys and other crystals with few anions or none in our tests, it missed measured formation enthalpies by 0.05 eV per atom and volumes by 1.5% on average. Its competing phases and elements may have used any of our builds. Put on one zero, their energies agreed within 0.13 meV per atom in nine of ten, but about one magnetic run in fifty ended in another state."}, "notes": ["A learned potential took the relaxation's first steps, and DFT finished it. No distortion of lower symmetry was looked for, except any that an order of spins or orbitals brings, so the crystal may be unstable against one.", "The values with spin–orbit coupling rest on a further run, with no atom moved. All the others leave it out.", "The hull is built from a list of measured and predicted phases of these elements, in the same method. Most of those were relaxed by a learned potential and then loosely by DFT, which in a few left the potential's cell as it was.", "In our tests the cohesive energies of 22 transition metals missed by 0.4 eV per atom on average, and a compound carries its elements' errors in proportion.", "The states at the Fermi level are averaged over about 0.1 eV.", "The formation energy is relative to fcc Rh, fcc Ir and fcc Cu.", "Our list of phases has no other structure of this formula, so none was compared."], "structure": {"cell": {"a": 2.708, "c": 7.286}, "sites": [["Rh", "2g", 0, 0, 0.2544], ["Ir", "1c", 0.5, 0.5, 0], ["Cu", "1d", 0.5, 0.5, 0.5]], "relaxed_in": "r²SCAN", "before_relaxation": {"source": "a calculated one from the Alexandria database", "space_group": "P4/mmm", "cell": {"a": 2.737, "c": 7.388}, "sites": [["Rh", "2g", 0, 0, 0.253], ["Ir", "1c", 0.5, 0.5, 0], ["Cu", "1d", 0.5, 0.5, 0.5]]}}, "values": {"formation_energy_eV_per_atom": 0.005, "energy_above_hull_meV_per_atom": 24, "cohesive_energy_eV_per_atom": 5.47, "band_gap_eV": 0.0, "states_at_fermi_level_per_eV_per_atom": 0.77, "unenhanced_sommerfeld_coefficient_mJ_per_K2_per_mol_of_atoms": 1.8, "density_g_per_cm3": 14.35, "volume_Å3_per_atom": 13.35, "magnetic_order": "none", "formation_energy_with_spin_orbit_eV_per_atom": -0.001, "band_gap_with_spin_orbit_eV": 0.0, "states_at_fermi_level_with_spin_orbit_per_eV_per_atom": 0.76, "dimensions_of_bonding": 3, "is_polar": false, "nearest_neighbours_Å": {"Rh–Cu": 2.62, "Rh–Ir": 2.66}, "neighbours": {"Rh": "4 Cu at 2.62 Å, 4 Ir at 2.66 Å and 4 Rh at 2.71 Å [cuboctahedron]", "Ir": "8 Rh at 2.66 Å and 4 Ir at 2.71 Å [cuboctahedron]", "Cu": "8 Rh at 2.62 Å and 4 Cu at 2.71 Å [cuboctahedron]"}, "shortest_distances_of_other_pairs_Å": {"Ir–Cu": 3.64}, "lowest_mixture_of_other_formulas": [{"formula": "Rh2Ir", "space_group": "Immm", "share_of_atoms": 0.75, "formation_energy_eV_per_atom": -0.025, "structure_is_from": "Alexandria"}, {"formula": "Cu", "share_of_atoms": 0.25}], "energy_above_that_mixture_meV_per_atom": 24}, "notes_on_the_results": {"notes": ["No lower state came from starting with parallel or opposed spins."]}, "run_times": {"relaxation_and_ground_state": ["The learned potential PET-MAD, first guess at the structure, which DFT may not use (4 atoms): 16 s on 4 vCPUs (AMD EPYC).", "r²SCAN single point, 11 runs: from 6 s (4 atoms, 588 k-points, light settings) to 21 s (8 atoms, 400 k-points, spin-polarised, light settings) on 4 vCPUs (AMD EPYC), summing to 1.9 min.", "r²SCAN relaxation (4 atoms, 726 k-points, 5 steps): 11 s on 4 vCPUs (AMD EPYC).", "r²SCAN relaxation (4 atoms, 3,888 k-points, 5 steps): 13 s on 16 vCPUs (AMD EPYC).", "r²SCAN single point with band energies (4 atoms, 800 k-points, bands at 355 k-points): 11 s on 4 vCPUs (AMD EPYC).", "r²SCAN single point with density of states (4 atoms, 3,200 k-points): 20 s on 4 vCPUs (AMD EPYC).", "r²SCAN+SOC single point with density of states (4 atoms, 3,200 k-points): 21 s on 16 vCPUs (AMD EPYC).", "Together these used 21 vCPU-minutes."]}}